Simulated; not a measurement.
{"formula": "La12Al5Sn", "space_group": "Immm", "property": "relaxed structure and formation energy", "method": {"name": "r²SCAN", "program": "dft", "known_error": "On alloys and other crystals with few anions or none in our tests, it missed measured formation enthalpies by 0.05 eV per atom and volumes by 1.5% on average. Its competing phases and elements may have used any of our builds. Put on one zero, their energies agreed within 0.13 meV per atom in nine of ten, but about one magnetic run in fifty ended in another state."}, "notes": ["A learned potential took the relaxation's first steps, and DFT finished it. No distortion of lower symmetry was looked for, except any that an order of spins or orbitals brings, so the crystal may be unstable against one.", "The values with spin–orbit coupling rest on a further run, with no atom moved and the spins started along c. All the others leave it out.", "The hull is built from a list of measured and predicted phases of these elements, in the same method. Most of those were relaxed by a learned potential and then loosely by DFT, which in a few left the potential's cell as it was.", "The states at the Fermi level are averaged over about 0.1 eV.", "A label such as La1 counts that element's sites, in the structure's order.", "The formation energy is relative to double hcp La, fcc Al and grey Sn.", "Our list of phases has no other structure of this formula, so none was compared.", "r²SCAN puts grey tin, the reference for Sn, about 0.1 eV per atom too far below white tin, the metal (against the real difference in Mehl et al., arXiv:2010.07168). So a metal's formation energy can be about 0.1 eV too high for each Sn atom, as our fit to measured intermetallics also finds, with a wide scatter. That changes its energy above the hull only where elemental Sn is a competing phase."], "caution": "Some of these results are doubtful; see the notes after them.", "structure": {"cell": {"a": 10.253, "b": 10.289, "c": 11.209}, "sites": [["La", "8l", 0, 0.2884, 0.3221], ["La", "8m", 0.1985, 0, 0.2395], ["La", "8n", 0.1796, 0.2703, 0], ["Al", "2a", 0, 0, 0], ["Al", "4e", 0.3645, 0, 0], ["Al", "4j", 0.5, 0, 0.382], ["Sn", "2c", 0.5, 0.5, 0]], "relaxed_in": "r²SCAN", "before_relaxation": {"source": "a calculated one from the Alexandria database", "space_group": "Immm", "cell": {"a": 10.1, "b": 10.244, "c": 11.187}, "sites": [["La", "8l", 0, 0.2861, 0.3218], ["La", "8m", 0.1972, 0, 0.2412], ["La", "8n", 0.1843, 0.274, 0], ["Al", "2a", 0, 0, 0], ["Al", "4e", 0.3623, 0, 0], ["Al", "4j", 0.5, 0, 0.381], ["Sn", "2c", 0.5, 0.5, 0]]}}, "values": {"formation_energy_eV_per_atom": -0.333, "energy_above_hull_meV_per_atom": 64, "cohesive_energy_eV_per_atom": 4.13, "band_gap_eV": 0.0, "states_at_fermi_level_per_eV_per_atom": 0.86, "unenhanced_sommerfeld_coefficient_mJ_per_K2_per_mol_of_atoms": 2.03, "density_g_per_cm3": 5.39, "volume_Å3_per_atom": 32.85, "magnetic_order": "ferromagnetic", "kind_of_order_is_decided_in_this_method": false, "net_moment_μB_per_formula_unit": 0.83, "formation_energy_with_spin_orbit_eV_per_atom": -0.335, "band_gap_with_spin_orbit_eV": 0.0, "states_at_fermi_level_with_spin_orbit_per_eV_per_atom": 0.86, "dimensions_of_bonding": 3, "is_polar": false, "nearest_neighbours_Å": {"Al–Al": 2.65, "La–Al": 3.16, "La–Sn": 3.56}, "neighbours": {"La1": "3 Al (1 at 3.16 and 2 at 3.26 Å), 1 Sn at 3.58 Å and 9 La at 3.72 to 4.06 Å", "La2": "3 Al (1 at 3.18, 1 at 3.37 and 1 at 3.48 Å), 1 Sn at 3.56 Å and 9 La at 3.72 to 4.07 Å", "La3": "4 Al (2 at 3.28, 1 at 3.34 and 1 at 3.37 Å), 9 La at 3.68 to 4.06 Å and 1 Sn at 4.05 Å", "Al1": "8 La (4 at 3.34 and 4 at 3.37 Å)", "Al2 and Al3": "1 Al at 2.65 to 2.78 Å and 8 La at 3.16 to 3.48 Å", "Sn": "12 La (4 at 3.56, 4 at 3.58 and 4 at 4.05 Å) [icosahedron]"}, "lowest_mixture_of_other_formulas": [{"formula": "La3Al", "space_group": "P6_3/mmc", "share_of_atoms": 0.593, "formation_energy_eV_per_atom": -0.259, "structure_is_from": "the Materials Project"}, {"formula": "LaAl", "space_group": "Cmcm", "share_of_atoms": 0.259, "formation_energy_eV_per_atom": -0.466, "structure_is_from": "the Materials Project"}, {"formula": "La5Sn3", "space_group": "P6_3/mcm", "share_of_atoms": 0.148, "formation_energy_eV_per_atom": -0.832, "structure_is_from": "the Materials Project"}], "energy_above_that_mixture_meV_per_atom": 64}, "notes_on_the_results": {"notes": ["The magnetic order is undecided, since the lowest states are too close to rank with confidence. DFT often gives a metal weak moments that the real one lacks, so this one's may not be real."]}, "run_times": {"relaxation_and_ground_state": ["The learned potential PET-MAD, first guess at the structure, which DFT may not use (18 atoms): 12 s on 4 vCPUs (AMD EPYC).", "r²SCAN single point, 2 runs (18 atoms): 53 s (72 k-points, light settings) and 57 s (16 k-points, spin-polarised) on 4 vCPUs (Intel Xeon).", "r²SCAN single point, 9 runs: from 21 s (18 atoms, 4×4×4 k-mesh, spin-polarised, light settings) to 95 s (18 atoms, 72 k-points, spin-polarised, light settings) on 16 vCPUs, summing to 5.7 min.", "r²SCAN relaxation (18 atoms, 72 k-points, spin-polarised, 7 steps): 74 s on 16 vCPUs (AMD EPYC).", "r²SCAN single point with band energies (18 atoms, 192 k-points, bands at 92 k-points, spin-polarised): 2.4 min on 16 vCPUs (Intel Xeon).", "r²SCAN single point with density of states (18 atoms, 32 k-points, 256-point k-mesh for the density of states, spin-polarised): 44 s on 16 vCPUs (AMD EPYC).", "r²SCAN+SOC single point with density of states (18 atoms, 32 k-points, 256-point k-mesh for the density of states): 2.8 min on 16 vCPUs (AMD EPYC).", "Together these used 3.5 vCPU-hours."]}}